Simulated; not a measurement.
{"formula": "Ta3Ru", "space_group": "Pm-3n", "property": "orbital make-up of the electronic states", "method": {"name": "r²SCAN, with Löwdin's projections of the states", "program": "our DFT code", "known_error": "In our tests on 61 crystals, our DFT code and VASP agreed within 0.05 eV on a centre and 1 point on a share nine times in ten, but another choice of orbitals often changes a share by 10 to 60% of itself, and typically moves a centre by 0.1 eV, or by 0.3 for an early metal's d and 0.7 for a metal's p."}, "notes": ["Our DFT code projects the states on free atoms' orbitals, made orthogonal by Löwdin's method, and our own script averages over energy, so counts and shares are approximate.", "A shell's centre is the mean energy of the middle 80% of its filled states, over all its element's atoms, and its marks are the means around their 10% and 90% points. Its count includes its share of the bonds, so a formally empty shell has one too.", "Energies are from the Fermi level, and states are counted down to −12 eV, or −17 for Ta 5d. A shell may have gaps between its marks, so its centre is a mean and needn't be a level. Weight in a distant band can pull a mark far out, and the centre too.", "Densities of states are of both spins, and are converged to about 5%, except beside narrow peaks and in dips. Those at the Fermi level are averaged over about 0.1 eV, so beside a steep edge they take in its tail.", "The rest of the states lies in shells that aren't named, such as most elements' outer s, or in no orbital, as between the atoms. Most metals' empty p shells aren't projected on, so their neighbours' counts and shares take in part of that weight.", "These states are calculated without spin–orbit coupling, which would split Ta 5d."], "values": {"filled_shells": {"Ta 5d": {"electrons_per_atom": 4.0, "centre_eV": -2.25, "lower_mark_eV": -4.5, "upper_mark_eV": -0.6}, "Ru 4d": {"electrons_per_atom": 7.2, "centre_eV": -2.69, "lower_mark_eV": -4.4, "upper_mark_eV": -1.0}}, "states_at_the_fermi_level_per_eV_per_atom": 0.64, "mean_states_per_eV_per_atom_in_ranges_from_the_fermi_level": {"−1.5 to 0 eV": 1.04, "−0.3 to 0 eV": 0.56, "0 to 0.3 eV": 0.58, "0 to 1.5 eV": 0.73}, "shares_at_the_fermi_level_percent": {"Ta 5d": 69, "Ru 4d": 18, "the rest": 13}, "states_at_the_fermi_level_per_eV_per_atom_of_its_element": {"Ta 5d": 0.59, "Ru 4d": 0.45}}, "structure": {"cell": {"a": 5.134}, "sites": [["Ta", "6c", 0.25, 0, 0.5], ["Ru", "2a", 0, 0, 0]], "relaxed_in": "r²SCAN", "starting_structure": "a calculated one from the Alexandria database"}, "ground_state": {"method": "r²SCAN", "program": "our DFT code", "energy_above_hull_meV_per_atom": 15, "magnetic_order": "none"}, "notes_on_the_results": {"notes": ["Within 1.5 eV of the Fermi level the density of states, per eV and atom and averaged over about 0.1 eV, is highest (1.49) at −1.15 eV. Within 1.5 eV of the Fermi level it is lowest (0.34) at +0.45 eV.", "The remaining notes are on the crystal's structure and ground state.", "The crystal lies 15 meV per atom above another structure of this formula, one from Alexandria in space group P4/mmm."]}, "run_times": {"this_property": ["Our DFT code, r²SCAN single point with density of states (8 atoms, 7×7×7 k-mesh, 13×13×13 k-mesh for the density of states): 18 s on 4 vCPUs (AMD EPYC)."]}}